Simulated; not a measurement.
{"formula": "BeCl2", "space_group": "Ibam", "property": "the formation energy and the cohesive energy", "method": {"name": "the RPA on formation and cohesion, starting from the crystal as relaxed in r²SCAN+rVV10", "program": "VASP 6.6.1", "as_run": ["VASP calculated the energy by the RPA, with exact exchange, on r²SCAN's orbitals, for the structure that r²SCAN+rVV10 relaxed, and moved no atom."], "by_quantity": ["formation energy, cohesive energy: RPA"], "in_general": "Exact exchange plus correlation in the random-phase approximation (RPA), on r²SCAN's orbitals, for the relaxed crystal, its elements and most free atoms, without vibrations. It takes metals and magnets. In our tests it missed 41 measured formation enthalpies by 0.05 eV per atom on average, and r²SCAN by 0.07. Twelve light insulators' cohesive energies were 0.1 to 0.4 eV per atom below the measurements in Goldzak et al. (2022). VASP gives the exchange and correlation energies. In a second check, our DFT code repeats them for the crystal and most elements, but no free atom. Our own scripts combine and extrapolate runs with several cutoffs, k-meshes, boxes and frozen cores.", "caveats": ["The error is judged from the changes with the k-mesh and from tests against a second program. The cohesive energy's error also has an allowance for the free atoms, which is largest, and partly a guess, for an open d shell. Both errors leave out the RPA's own error.", "The RPA's orbitals, r²SCAN's and not PBEsol's, were chosen here partly because they matched measured energies and volumes slightly better, in tests that may have included this crystal."]}, "notes": ["VASP calculated the energy by the RPA, with exact exchange, on r²SCAN's orbitals, for the structure that r²SCAN+rVV10 relaxed, and moved no atom.", "The error is judged from the changes with the k-mesh and from tests against a second program. The cohesive energy's error also has an allowance for the free atoms, which is largest, and partly a guess, for an open d shell. Both errors leave out the RPA's own error. Between two forms of one formula the elements cancel, which usually leaves an error of 0.01 to 0.025 eV per atom. The calculations went as far as 54 k-points for BeCl₂."], "values": {"formation_energy_by_the_RPA_in_eV_per_atom": -1.67, "cohesive_energy_by_the_RPA_in_eV_per_atom": 3.51}, "structure": {"cell": {"a": 5.155, "b": 9.693, "c": 5.204}, "sites": [["Be", "4a", 0, 0, 0.25], ["Cl", "8j", 0.2129, 0.1135, 0]], "relaxed_in": "r²SCAN+rVV10", "starting_structure": "a measured one from the Crystallography Open Database"}, "notes_on_the_results": {"notes": ["Formation energy by the RPA: −1.67 ± 0.03 eV per atom, from hcp Be (space group P6_3/mmc) and Cl₂ molecules, whose energies were found beforehand. Solid Be is as r²SCAN+rVV10 relaxed it.", "r²SCAN+rVV10 itself gives a formation energy of −1.692 eV per atom.", "Cohesive energy by the RPA: 3.51 ± 0.05 eV per atom, from free atoms, without zero-point motion. For comparison, it gives 3.19 for hcp Be and 1.16 for Cl₂ molecules, in eV per atom.", "r²SCAN+rVV10 itself gives a cohesive energy of 3.86 eV per atom. On the same structure as the RPA, exact exchange alone gives 2.8 eV per atom."], "on_the_method": {"uncertainty_of_the_calculation": {"formation energy": "0.03 eV per atom", "cohesive energy": "0.05 eV per atom"}}}, "run_times": {"this_calculation": ["Choice of k-meshes: 1 s on 4 vCPUs (AMD EPYC).", "VASP, r²SCAN ground state, 4 runs (6 atoms): from 18 s (2×2×2 k-mesh) to 67 s (432 k-points) on 16 vCPUs, summing to 2.1 min.", "VASP, RPA@r²SCAN total energy with its ground state (6 atoms, 2×2×2 k-mesh, 640 eV cutoff, all bands, 427 eV response cutoff): 25 min on 32 vCPUs (AMD EPYC).", "VASP, RPA@r²SCAN total energy at reduced cutoffs with its ground state, 2 runs (6 atoms, 480 eV cutoff, bands to 220 eV, 150 eV response cutoff): 68 s (2×2×2 k-mesh) and 5.4 min (3×3×3 k-mesh) on 16 vCPUs.", "VASP, RPA@r²SCAN total energy at reduced cutoffs with its ground state (6 atoms, 54 k-points, 480 eV cutoff, bands to 220 eV, 150 eV response cutoff): 13 min on 32 vCPUs (AMD EPYC).", "Together these used 22 vCPU-hours."]}}